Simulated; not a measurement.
{"formula": "ZnGa2O4", "space_group": "Fd-3m", "property": "the optical frequencies, with the atoms that move in each", "method": {"name": "lattice dynamics at Γ, starting from the crystal as relaxed in r²SCAN0", "program": "our DFT code", "run_in": "r²SCAN0", "as_run": ["Our DFT code calculated the vibrations at Γ by perturbation theory in r²SCAN0, for the relaxed crystal."], "in_general": "The harmonic frequencies at the zone centre of the primitive cell are calculated in the ground state's own method and magnetic order, for a metal or an insulator. They leave out the longitudinal shift, anharmonicity and the rest of the zone, so they can't show that a crystal is stable. Against 15 or more crystals' measurements, r²SCAN's and HSE06's highest frequency was typically 2 or 3% off, more if soft. Our DFT code gives the force constants, or VASP the forces on displaced atoms, from which our own scripts take them. The scripts impose the crystal's symmetry and the acoustic sum rule, and find the modes."}, "notes": ["Our DFT code calculated the vibrations at Γ by perturbation theory in r²SCAN0, for the relaxed crystal."], "values": {"lowest_optical_vibration_at_Γ_in_cm⁻¹": 140, "highest_vibration_at_Γ_without_the_longitudinal_shift_in_cm⁻¹": 746}, "structure": {"origin_choice": 2, "cell": {"a": 8.27}, "sites": [["Zn", "8a", 0.125, 0.125, 0.125], ["Ga", "16d", 0.5, 0.5, 0.5], ["O", "32e", 0.2619, 0.2619, 0.2619]], "relaxed_in": "r²SCAN0", "starting_structure": "a calculated one from the Materials Project"}, "notes_on_the_results": {"notes": ["Optical vibrations at Γ in cm⁻¹, each with the element that has the largest share of its kinetic energy: 140 (×3, 94% Ga), 182 (×3, 55% Zn), 192 (×3, 94% Zn), 229 (×2, 99% Ga), 342 (×3, 100% O), 342 (×3, 71% Ga), 382 (×2, 100% O), 411 (×3, 67% O), 419 (99% Ga), 439 (×3, 94% O), 483 (×3, 95% O), 579 (×2, 99% O), 582 (×3, 91% O), 638 (×3, 99% O), 728 (99% O), 746 (100% O). In a polar crystal these are the transverse frequencies.", "Each element's frequency in cm⁻¹, if one of its atoms moved in every primitive cell, all in step, with the other atoms held, as a root mean square over sites and directions: Zn 218, Ga 274 and O 506. The root mean square of all the frequencies at Γ, with the three acoustic ones as zero, is 418 cm⁻¹."]}, "run_times": {"this_calculation": ["Our DFT code, r²SCAN0 DFPT Γ-point phonons with their ground state (14 atoms, 4×4×4 k-mesh): 4.6 min on 16 vCPUs (Intel Xeon)."]}}